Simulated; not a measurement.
{"material": "amorphous Ge₁₇Te₈₃", "nominal_atomic_percent": {"Ge": 17.0, "Te": 83.0}, "how_its_cells_were_made": "A learned potential (a NEP) cooled 6 melts of about 100 atoms (starting temperature 1200 K) at 0.7 K/ps, under 0.3 GPa, and another, PET-MAD, annealed them. VASP, in r²SCAN+rVV10 without spin, then relaxed each glass's atoms and volume at 0 K. The melts were cooled under a load, which was chosen to bring six trial glasses near their measured densities. So fast a quench leaves more disorder than a real glass has, and the composition may really crystallise or unmix.", "cell": "Number 5 of 6. One cell's values scatter about the glass's.", "atoms_in_the_cell": {"Ge": 17, "Te": 83}, "structure": {"method": "A learned potential's quench, last relaxed in r²SCAN+rVV10 by our DFT code.", "cubic_cell_side_angstrom": 15.291, "positions_angstrom": {"Ge": [[13.2, 8.0, 10.61], [3.05, 12.71, 13.81], [10.95, 8.11, 12.02], [8.02, 10.32, 10.75], [15.21, 7.25, 7.82], [9.84, 9.62, 3.01], [11.89, 8.45, 5.96], [14.16, 10.25, 13.96], [6.58, 6.82, 2.92], [11.42, 14.1, 10.08], [2.65, 9.01, 13.22], [11.51, 4.85, 8.48], [0.25, 14.15, 10.63], [9.43, 2.56, 9.54], [15.27, 1.99, 4.3], [12.11, 1.56, 6.11], [1.86, 0.76, 1.71]], "Te": [[6.59, 1.99, 4.4], [11.78, 11.34, 2.68], [0.47, 7.17, 0.85], [9.16, 3.52, 2.85], [8.29, 8.62, 12.78], [0.93, 2.23, 6.63], [2.35, 7.78, 9.26], [12.87, 2.98, 3.98], [3.64, 10.83, 6.45], [1.91, 9.11, 4.1], [6.85, 3.7, 0.77], [3.03, 6.81, 14.74], [5.69, 12.02, 7.95], [13.44, 9.37, 3.86], [4.86, 2.53, 10.37], [14.62, 11.44, 5.56], [13.22, 6.33, 14.63], [14.36, 3.8, 15.23], [4.51, 4.67, 7.08], [13.97, 5.61, 9.66], [13.24, 9.27, 8.11], [6.84, 6.11, 6.84], [0.95, 13.79, 8.06], [0.42, 10.0, 0.82], [8.97, 5.99, 3.99], [9.14, 0.78, 14.11], [15.02, 6.17, 5.37], [7.11, 13.06, 4.13], [0.92, 13.05, 0.07], [13.93, 12.88, 13.75], [13.49, 12.69, 9.4], [8.19, 5.57, 12.83], [1.75, 10.41, 8.39], [9.97, 7.06, 9.15], [7.98, 0.23, 9.77], [11.26, 2.34, 15.05], [13.82, 1.84, 8.17], [7.53, 14.39, 1.75], [2.31, 3.73, 14.44], [5.86, 2.28, 7.67], [3.9, 14.63, 2.66], [8.28, 15.28, 5.49], [4.74, 14.73, 14.15], [9.79, 2.54, 6.72], [6.53, 12.36, 11.29], [4.37, 10.62, 14.55], [2.58, 6.59, 4.99], [0.59, 1.91, 11.06], [6.99, 12.99, 14.02], [9.46, 9.42, 5.63], [4.34, 8.75, 11.18], [10.64, 10.76, 10.48], [5.01, 6.05, 12.44], [1.62, 3.18, 2.69], [2.38, 12.36, 11.33], [11.54, 0.51, 2.37], [10.69, 12.83, 12.31], [11.75, 9.37, 14.35], [7.71, 10.32, 1.62], [4.22, 9.76, 2.71], [12.06, 14.49, 5.0], [15.01, 14.9, 2.97], [1.29, 12.8, 4.19], [9.53, 13.84, 8.28], [10.75, 7.32, 2.12], [5.73, 8.47, 4.74], [11.98, 5.83, 5.93], [5.0, 3.38, 13.7], [11.68, 1.36, 10.49], [7.16, 7.85, 0.57], [7.07, 9.55, 8.45], [5.06, 4.72, 2.61], [3.65, 14.59, 8.05], [10.12, 13.66, 1.05], [11.06, 5.42, 12.71], [3.9, 14.99, 10.78], [8.07, 2.65, 12.32], [4.15, 0.79, 4.98], [2.33, 3.74, 9.9], [0.1, 9.12, 11.89], [1.71, 0.94, 14.39], [7.56, 5.78, 9.63], [13.45, 2.4, 13.0]]}}, "density": {"method": "The volume that VASP's r²SCAN+rVV10 gave after the learned potential's quench.", "known_error": "It was about 4% under the measured density in 32 chalcogenide glasses and films.", "g_per_cm3": 5.49}, "thermal_conductivity": {"method": "Calculated by the harmonic theory of Allen and Feldman, in r²SCAN+rVV10 without spin, by our plane-wave PAW DFT code. That relaxed the cell's atoms again at its volume, to 0.003 eV/Å, and found its force constants by perturbation theory, at 300 eV and Γ. They were interpolated to 4×4×4 wavevectors. The long-ranged forces of the Born charges are left out in this cell, where the filled and empty levels at that k-point, which may be a defect's, lie within 0.5 eV, and the levels there are smeared by 0.05 eV. A mode's diffusivity sums its couplings to the others by the heat flux, and we gave that sum's delta function a Gaussian's standard deviation of 0.26 meV, which is four spacings of the lower half of the modes. The modes have Bose–Einstein statistics, and the structure is frozen at every temperature. Anharmonicity, the long free paths of sound waves, any electrons' heat and a film's interfaces are left out.", "known_error": "It usually reads low, and it failed its check on changes. For about 35 chalcogenide glasses and films at room temperature, it gave a median of about 0.75 of the measured value, and 0.6 to 1.15 for eight in ten. Most bulk selenides read about 0.7, as did Ge₂Sb₂Te₅, the best-measured film, while one laboratory's films and two Te-rich glasses mostly read high. It followed the changes among bulk Ge–Ga–Se glasses, but among like tellurides it did worse than assuming none. Other temperatures are unchecked, and many such glasses soften or crystallise below 600 K.", "at_300_k_w_per_m_k": 0.126, "along_x_y_and_z_at_300_k_w_per_m_k": [0.142, 0.116, 0.121], "by_temperature_w_per_m_k": {"100 K": 0.12, "150 K": 0.124, "200 K": 0.125, "250 K": 0.126, "300 K": 0.126, "400 K": 0.127, "500 K": 0.127, "600 K": 0.127}}, "run_times": ["r²SCAN+rVV10 relaxation, perturbation theory and Allen–Feldman sums in our DFT code (100 atoms): 3,287 s on 16 vCPUs (AMD EPYC)."]}